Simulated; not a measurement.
{"formula": "Zr4Ti2In3N3", "space_group": "C2/c", "property": "Bader charges", "method": {"name": "r²SCAN, with Bader's analysis of the density", "program": "our DFT code", "known_error": "In our tests on over 100 crystals, our DFT code's and VASP's mean charges of an element differed by 0.01 e in the median, and by about 0.3 e at most, in perchlorates, where our DFT code's match a calculation with all the electrons."}, "notes": ["A Bader charge is not an oxidation state: in a salt it's usually smaller, and in an alloy it also counts how the atoms share the space.", "Our own script averages the atoms' charges, and gives any maximum of the density on a bond between two like atoms of a non-metal or metalloid to those atoms.", "Electrons between the atoms, as in an electride, count as an atom's unless the density has a maximum there."], "values": {"mean_charges_e": {"Zr": 1.49, "Ti": 1.38, "In": -0.93, "N": -1.97}, "mean_basin_volumes_Å3": {"Zr": 14.6, "Ti": 11.1, "In": 26.4, "N": 12.4}}, "structure": {"cell": {"a": 9.662, "b": 5.579, "c": 14.979, "beta": 102.46}, "sites": [["Zr", "8f", 0.1123, 0.0816, 0.0856], ["Zr", "8f", 0.2204, 0.0842, 0.4144], ["Ti", "8f", 0.0585, 0.416, 0.9237], ["In", "4e", 0, 0.8984, 0.25], ["In", "8f", 0.1576, 0.4252, 0.2491], ["N", "4c", 0.25, 0.25, 0], ["N", "8f", 0.0801, 0.259, 0.5]], "relaxed_in": "r²SCAN", "starting_structure": "a calculated one from the Open Quantum Materials Database"}, "ground_state": {"method": "r²SCAN", "program": "our DFT code", "energy_above_hull_meV_per_atom": 24, "magnetic_order": "none"}, "run_times": {"this_property": ["Our DFT code, r²SCAN single point with Bader charges (24 atoms, 243 k-points): 23 s on 16 vCPUs (AMD EPYC)."]}}